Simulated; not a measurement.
{"formula": "AlF3", "space_group": "Cmcm", "property": "surface energy and band edges", "of": {"face": "(0 0 1)", "termination": "half a plane of F, with F at 1.54 Å and Al at 1.77 Å beneath it as cut"}, "method": {"name": "r²SCAN on a slab, with HSE06 for the band edges that are marked so", "program": "dft", "known_error": "In our tests on ten faces, ionisation energies were on average 0.4 eV off in HSE06 and 0.8 in r²SCAN, and up to 1.1 and 1.7 too low (MgO), and seven faces' affinities 0.3 and 0.4 eV off on average, and up to 0.9 and 1.2; the surface energy is untested."}, "notes": ["The band edges are the crystal's own, and leave out the face's states in the gap.", "The cut leaves half of one plane on each side, and a face that ends in a whole plane can have very different values.", "The cut breaks 7.3 Al–F (1.80 Å) bonds per nm², for the two new faces together.", "The slab is bare and stoichiometric. A learned potential (PET-OMat) chose its cut and starting positions, from which r²SCAN relaxed it, with its middle held. A reconstruction may have been missed.", "The remaining notes are on the crystal's structure and ground state.", "A real form can lie above another if it is made at high pressure or temperature. DFT can also misrank two forms, as r²SCAN puts rutile above anatase, and hcp Co above bcc.", "The gap of a halide in r²SCAN is typically 25 to 35% too narrow, by our tests."], "caution": "Some of these results are doubtful; see the notes after them.", "structure": {"cell": {"a": 6.927, "b": 11.936, "c": 7.083}, "sites": [["Al", "4a", 0, 0, 0], ["Al", "8d", 0.25, 0.25, 0], ["F", "4c", 0, 0.0274, 0.25], ["F", "8f", 0, 0.2861, 0.0355], ["F", "8g", 0.2223, 0.7269, 0.25], ["F", "16h", 0.1841, 0.1051, 0.5313]], "relaxed_in": "r²SCAN", "starting_structure": "a measured one from the Crystallography Open Database", "slab": {"atoms": 144, "thickness_A": 21.3, "surface_cell": {"a": 6.9, "b": 11.98, "gamma": 90.3}}}, "values": {"surface_energy_J_per_m2": 0.98, "ionisation_energy_eV": 12.08, "electron_affinity_eV": 3.17, "ionisation_energy_hse06_eV": 13.25, "electron_affinity_hse06_eV": 2.99, "gap_at_face_eV": 6.2, "filled_surface_states_above_valence_top_eV": 2.45, "empty_surface_states_below_conduction_bottom_eV": 0.26, "tensile_surface_stress_averaged_over_directions_N_per_m": 0.7, "outer_atoms_move_out_from_slab_middle_A": {"F": 0.02}}, "ground_state": {"method": "r²SCAN", "program": "dft", "energy_above_hull_meV_per_atom": 8, "magnetic_order": "none"}, "notes_on_the_results": {"notes": ["The gap is wider than any in our tests, so the band edges may be off by more than in those.", "The remaining notes are on the crystal's structure and ground state.", "The crystal lies 8 meV per atom above another structure of this formula, a measured one (COD 1000467) in space group R-3c."]}, "run_times": {"this_property": ["The learned potential PET-OMat, first guess at the structure, which DFT may not use (24 atoms): 13 s on 4 vCPUs (Intel Xeon).", "The learned potential PET-OMat, screening and relaxations of candidate slabs, 3 runs (at most 128 atoms): from 3.0 min (1 face) to 14 min (12 faces) on 16 vCPUs, summing to 21 min.", "r²SCAN relaxation in a fixed cell, 6 runs (cell with vacuum): from 24 s (48 atoms, 9 k-points, 7 steps) to 1.9 min (144 atoms, 6 k-points, 6 steps) on 16 vCPUs (AMD EPYC), summing to 4.7 min.", "r²SCAN single point, 7 runs: from 8 s (48 atoms, 24 k-points) to 57 s (144 atoms, 6 k-points, cell with vacuum) on 16 vCPUs (AMD EPYC), summing to 3.0 min.", "r²SCAN single point, 5 runs: from 12 s (24 atoms, 45 k-points) to 42 s (48 atoms, 9 k-points, cell with vacuum) on 4 vCPUs (AMD EPYC), summing to 1.8 min.", "r²SCAN single point with band energies, 3 runs (cell with vacuum): from 42 s (72 atoms, 9 k-points, bands at 16 k-points) to 3.3 min (144 atoms, 6 k-points, bands at 17 k-points) on 16 vCPUs (AMD EPYC), summing to 4.8 min.", "r²SCAN single point with band energies (24 atoms, 3×3×3 k-mesh, bands at 1 k-point): 8 s on 4 vCPUs (AMD EPYC).", "HSE06 single point with band energies (24 atoms, 3×3×3 k-mesh, bands at 1 k-point): 23 s on 16 vCPUs (AMD EPYC).", "HSE06 single point, 3 runs (4 k-points, cell with vacuum): from 5.3 min (48 atoms) to 60 min (96 atoms) on 16 vCPUs (AMD EPYC), summing to 72 min.", "Together these used 28 vCPU-hours.", "These runs were for 3 cuts of its faces together."]}}